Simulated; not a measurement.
{"conductor": "Mo3Al (A15)", "space_group": "Pm-3n (223)", "shape": "a free-standing (100) film with both faces ending in Al and Mo", "atoms_in_the_bare_cut's_repeat": "Al3Mo8", "nominal_thickness_nm_at_r²SCAN's_lattice": 0.68, "series": ["The (100) films of Mo3Al (A15) with both faces ending in Al and Mo", "Conductors' bare films of about 0.7 nm in thickness"], "about": "The ballistic conductance counts the channels that are open along the current, with the atoms at rest. It's the most that this perfect periodic structure could pass, with ideal contacts, and isn't a resistivity: a real line conducts far less once it's longer than a mean free path, and roughness can scatter its surface's states most.", "method": "Plane-wave PAW DFT in VASP, in r²SCAN, PBEsol, RPBE and PBEsol+SOC, at 450 eV, with the datasets Al and Mo_pv, about 15 Å of vacuum and no dipole correction. The structure is r²SCAN's, and in PBEsol and RPBE it's scaled evenly to that method's own bulk volume, without being relaxed again. PBEsol+SOC adds spin–orbit coupling to PBEsol's converged potential, without further self-consistency. The self-consistent run, which gives the work function, has a Gaussian smearing of 0.06 eV, and k-points that span 60 Å or more. In its fixed potential we took the bands and their slopes at 100 k-points in r²SCAN. Our own script then continued each level linearly across its cell of that mesh, found the chemical potential at 300 K, and averaged the number of open channels over the electrons' energies. The bulk's values are calculated likewise, along the same direction. The nominal thickness is that of a layer that holds the conductor's atoms at the bulk's mean volume for an atom. The excess energy is at 0 K, over as much of the bulk crystal as its atoms make, with the rest as Al metal. That is a lower bound, as the conductor may form a richer compound before it can stand beside that element. 1 fΩ m² is 10⁻¹⁵ Ω m², and one quantum is 77.5 µS.", "structure_found_by": "It's a flat cut through the crystal. It keeps r²SCAN's bulk lattice along its plane, in the shortest repeat. PBEsol relaxed all its atoms, both as cut and from a shaken start with no symmetry. The shaken one ended no lower, to within 5 meV, so r²SCAN then relaxed the other. Longer repeats and other packings weren't searched, so it needn't be the lowest form, and a real film might reconstruct or break up. r²SCAN's relaxation has 0.1 eV of smearing, and k-points that span 40 Å or more. With those it also tried a start with parallel moments and one with mixed signs. The cell is 0.004 eV lower with moments, so it was relaxed again with them, and the other methods start from those. Each method's final run also started from larger moments, whose state is taken, with no further relaxation, if it's over 3 meV lower. Another magnetic order may be lower still.", "tests": "Our sums gave free electrons' exact conductance within 1% in one, two and three dimensions, but they can miscount at a node or a small gap, usually upwards, unless the mesh there is very fine. Several metals' bulk conductances are within about 1% of those that a second code, our DFT code, gave by another method, and CoSi's and CuAl2's within 3%. A finer mesh moved most tested bulks' by at most about 1%. In seven films, of Cu, Ru, Mo, NiAl, MoP, CoSi and NbAs, a cutoff of 600 eV, 5 Å more vacuum, denser k-points or a finer mesh for the bands moved r²SCAN's conductance by at most 1.1%, its excess energy by 0.4% and its work function by 0.03 eV (0.7%). ", "lab_check": "The conductance hasn't been checked against measurements. The work functions missed our check, on 24 clean faces of ten elements, in films of 1.5 nm or more, against Derry, Kern and Worth's recommended values (as arXiv:1902.07811 quotes them). On average r²SCAN's were 0.28 eV (5.9%) off, PBEsol's 0.20 eV (4.2%) and RPBE's 0.41 eV (8.7%), mostly too low, where our mark was 5%. Their changes between faces were 38 to 43% off, against a mark of 35%, though about 89% had the right sign.", "doubts": ["Some of these results are doubtful; see the notes after them."], "results": {"r²SCAN": {"ballistic_conductance_along": {"[010]": {"in_quanta_of_2e2_over_h_per_nm_of_width": 5.62, "per_area_of_the_cross_section_per_fOhm_m2": 0.64, "the_bulk's_per_fOhm_m2": 0.575, "over_the_bulk's": 1.11, "quanta_with_the_chemical_potential_shifted_by_eV": {"-0.2": 6.91, "-0.1": 6.31, "+0.1": 5.71, "+0.2": 6.09}, "percent_in_the_up_spin": 50}, "[001]": {"in_quanta_of_2e2_over_h_per_nm_of_width": 6.14, "per_area_of_the_cross_section_per_fOhm_m2": 0.699, "the_bulk's_per_fOhm_m2": 0.575, "over_the_bulk's": 1.21, "quanta_with_the_chemical_potential_shifted_by_eV": {"-0.2": 8.29, "-0.1": 7.0, "+0.1": 6.19, "+0.2": 7.02}, "percent_in_the_up_spin": 50}}, "density_of_states_at_the_chemical_potential_per_eV_and_atom_of_the_conductor": 0.616, "the_bulk's_density_of_states": 0.425, "work_function_eV": 4.65, "excess_energy_eV_per_atom": 0.757, "excess_energy_per_nominal_surface_J_m2": 2.72, "moments_in_the_atoms'_spheres_muB": {"least": -0.12, "most": 0.12, "sum": 0.0}}, "PBEsol": {"lengths_scaled_by": 0.9939, "ballistic_conductance_along": {"[010]": {"in_quanta_of_2e2_over_h_per_nm_of_width": 5.88, "per_area_of_the_cross_section_per_fOhm_m2": 0.673, "the_bulk's_per_fOhm_m2": 0.556, "over_the_bulk's": 1.21, "quanta_with_the_chemical_potential_shifted_by_eV": {"-0.2": 6.64, "-0.1": 6.34, "+0.1": 5.79, "+0.2": 6.21}}, "[001]": {"in_quanta_of_2e2_over_h_per_nm_of_width": 7.38, "per_area_of_the_cross_section_per_fOhm_m2": 0.846, "the_bulk's_per_fOhm_m2": 0.556, "over_the_bulk's": 1.52, "quanta_with_the_chemical_potential_shifted_by_eV": {"-0.2": 8.77, "-0.1": 7.64, "+0.1": 7.86, "+0.2": 8.03}}}, "density_of_states_at_the_chemical_potential_per_eV_and_atom_of_the_conductor": 0.745, "the_bulk's_density_of_states": 0.406, "work_function_eV": 4.69, "excess_energy_eV_per_atom": 0.775, "excess_energy_per_nominal_surface_J_m2": 2.82, "moments_in_the_atoms'_spheres_muB": "none"}, "RPBE": {"lengths_scaled_by": 1.0081, "ballistic_conductance_along": {"[010]": {"in_quanta_of_2e2_over_h_per_nm_of_width": 5.74, "per_area_of_the_cross_section_per_fOhm_m2": 0.648, "the_bulk's_per_fOhm_m2": 0.564, "over_the_bulk's": 1.15, "quanta_with_the_chemical_potential_shifted_by_eV": {"-0.2": 7.03, "-0.1": 6.62, "+0.1": 5.79, "+0.2": 5.81}}, "[001]": {"in_quanta_of_2e2_over_h_per_nm_of_width": 7.44, "per_area_of_the_cross_section_per_fOhm_m2": 0.84, "the_bulk's_per_fOhm_m2": 0.564, "over_the_bulk's": 1.49, "quanta_with_the_chemical_potential_shifted_by_eV": {"-0.2": 8.42, "-0.1": 7.71, "+0.1": 7.7, "+0.2": 7.87}}}, "density_of_states_at_the_chemical_potential_per_eV_and_atom_of_the_conductor": 0.772, "the_bulk's_density_of_states": 0.461, "work_function_eV": 4.46, "excess_energy_eV_per_atom": 0.669, "excess_energy_per_nominal_surface_J_m2": 2.37, "moments_in_the_atoms'_spheres_muB": "none"}, "PBEsol+SOC": {"lengths_scaled_by": 0.9939, "ballistic_conductance_along": {"[010]": {"in_quanta_of_2e2_over_h_per_nm_of_width": 5.48, "per_area_of_the_cross_section_per_fOhm_m2": 0.628, "the_bulk's_per_fOhm_m2": 0.554, "over_the_bulk's": 1.13, "quanta_with_the_chemical_potential_shifted_by_eV": {"-0.2": 6.06, "-0.1": 5.61, "+0.1": 5.4, "+0.2": 5.54}}, "[001]": {"in_quanta_of_2e2_over_h_per_nm_of_width": 7.22, "per_area_of_the_cross_section_per_fOhm_m2": 0.827, "the_bulk's_per_fOhm_m2": 0.554, "over_the_bulk's": 1.49, "quanta_with_the_chemical_potential_shifted_by_eV": {"-0.2": 8.55, "-0.1": 7.44, "+0.1": 7.68, "+0.2": 7.91}}}, "density_of_states_at_the_chemical_potential_per_eV_and_atom_of_the_conductor": 0.751, "the_bulk's_density_of_states": 0.406}}, "agreement_on_the_conductance_per_area": {"[010]": {"range_across_methods_as_percent_of_their_mean": 7, "it_is": "above the bulk's in every method"}, "[001]": {"range_across_methods_as_percent_of_their_mean": 18, "it_is": "above the bulk's in every method"}}, "inside_the_film": {"about": "In r²SCAN. The shares of the conductance along [010] weigh each state by its projections on the atoms' spheres, which favour d orbitals.", "layers": 5, "spacings_of_the_top_layers_in_the_bulk_and_here_A": [[1.238, 1.064], [1.238, 1.313], [1.238, 1.313]], "percent_of_the_conductance_by_layer_from_the_top": [["AlMo2", 28.7], ["Mo", 13.6], ["AlMo2", 15.5], ["Mo", 13.6], ["AlMo2", 28.7]]}, "structure_in_r²SCAN": {"repeat_A": [[4.9501, 0.0, 0.0], [0.0, 4.9501, 0.0]], "currents'_directions": {"[010]": [1.0, 0.0, 0.0], "[001]": [0.0, 1.0, 0.0]}, "atoms_A": [["Mo", 2.475, 3.765, 7.714], ["Mo", 2.475, 1.185, 7.714], ["Al", 0.0, 0.0, 7.441], ["Mo", 0.0, 2.475, 8.687], ["Mo", 1.214, 0.0, 10.0], ["Mo", 3.736, 0.0, 10.0], ["Al", 2.475, 2.475, 10.0], ["Mo", 0.0, 2.475, 11.313], ["Mo", 2.475, 3.765, 12.286], ["Mo", 2.475, 1.185, 12.286], ["Al", 0.0, 0.0, 12.559]], "their_moments_muB": [-0.11, -0.11, 0.0, 0.06, 0.0, 0.0, 0.0, -0.06, 0.11, 0.11, 0.0]}, "notes_on_the_results": {"doubts": ["It has moments in r²SCAN, unlike the bulk in these runs. r²SCAN tends to overestimate a metal's moments, so they may be too large or spurious.", "The methods differ by over half on the largest moment, which is part of their spread."]}, "run_times": ["r²SCAN relaxation of a bulk crystal, in VASP, 4 runs (1 to 8 atoms): 12 to 125 s each on 16 vCPUs (AMD EPYC).", "r²SCAN bands of a bulk crystal, in VASP (8 atoms): 304 s on 32 vCPUs (AMD EPYC).", "PBEsol relaxation of a bulk crystal, in VASP, 4 runs (1 to 8 atoms): 6 to 59 s each on 16 vCPUs (AMD EPYC, Intel Xeon).", "PBEsol bands of a bulk crystal, in VASP (8 atoms): 100 s on 32 vCPUs (AMD EPYC).", "RPBE relaxation of a bulk crystal, in VASP, 4 runs (1 to 8 atoms): 6 to 46 s each on 16 vCPUs (AMD EPYC, Intel Xeon).", "RPBE bands of a bulk crystal, in VASP (8 atoms): 127 s on 32 vCPUs (Intel Xeon).", "PBEsol bands with spin–orbit coupling of a bulk crystal, in VASP (8 atoms): 457 s on 32 vCPUs (Intel Xeon).", "PBEsol relaxation of a film, in VASP, 2 runs (11 atoms): 353 to 587 s each on 16 vCPUs (AMD EPYC).", "r²SCAN relaxation of a film, in VASP, 2 runs (11 atoms): 395 to 868 s each on 16 vCPUs (AMD EPYC).", "r²SCAN single point of a film, in VASP, 3 runs (11 atoms): 505 to 1,232 s each on 16 vCPUs (AMD EPYC).", "r²SCAN bands of a film, in VASP (11 atoms): 4,085 s on 16 vCPUs (AMD EPYC).", "r²SCAN single point of a bulk crystal, in VASP, 2 runs (1 to 8 atoms): 20 to 299 s each on 16 vCPUs (AMD EPYC).", "PBEsol bands of a film, in VASP (11 atoms): 1,326 s on 16 vCPUs (AMD EPYC).", "PBEsol single point of a film, in VASP (11 atoms): 467 s on 16 vCPUs (AMD EPYC).", "PBEsol single point of a bulk crystal, in VASP, 2 runs (1 to 8 atoms): 5 to 150 s each on 16 vCPUs (AMD EPYC, Intel Xeon).", "RPBE bands of a film, in VASP (11 atoms): 945 s on 16 vCPUs (AMD EPYC).", "RPBE single point of a film, in VASP (11 atoms): 534 s on 16 vCPUs (AMD EPYC).", "RPBE single point of a bulk crystal, in VASP, 2 runs (1 to 8 atoms): 37 to 211 s each on 16 vCPUs (AMD EPYC).", "PBEsol bands with spin–orbit coupling of a film, in VASP (11 atoms): 1,819 s on 16 vCPUs (AMD EPYC)."]}